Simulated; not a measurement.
{"formula": "LuAu2", "space_group": "I4/mmm", "property": "relaxed structure and ground state", "method": {"name": "r²SCAN+D4", "program": "dft", "in_general": "The crystal is relaxed with density functional theory in a plane-wave PAW code, using r²SCAN+D4, with spin. That is r²SCAN, a meta-GGA functional, with the D4 correction for dispersion forces. DFT starts from a learned potential's guess (PET-MAD or PET-OMat) where that lies near the starting structure, and from the starting structure too where the guess goes far. A few collinear magnetic orders are tried wherever a moment survives, and the relaxation keeps the starting symmetry unless such an order lowers it. All this is at 0 K, for perfectly ordered crystals, without zero-point energy, spin–orbit coupling or a Hubbard U. D4 adds an attraction between pairs of atoms, whose strength goes by their elements, their numbers of neighbours and their estimated charges, and a term for triples. For many elements the pairs' strength can change abruptly with the number of neighbours, which put steps of up to 40 meV per atom in the energies of their measured crystals as we scaled the cells. Such steps turned up with Be, Na, Mg, K, Ca, Cr, Mn, Fe, Co, Ni, Rb, Sr, Tc, Ru, Pd, In, Sn, Cs, Ba, Eu, Re, Os, Tl and Pb, though seldom with some of them. Smaller ones, of up to about 7 meV per atom, also turned up with some of the other elements, most often Mo and W."}, "values": {"volume_Å3_per_atom": 19.59, "density_g_per_cm3": 16.08, "formation_energy_eV_per_atom": -0.916, "band_gap_eV": 0.0, "magnetic_order": "none"}, "structure": {"cell": {"a": 3.637, "c": 8.883}, "sites": [["Lu", "2a", 0, 0, 0], ["Au", "4e", 0, 0, 0.3354]], "relaxed_in": "r²SCAN+D4", "starting_structure": "a calculated one from the Materials Project", "before_relaxation": {"space_group": "I4/mmm", "cell": {"a": 3.645, "c": 8.897}, "sites": [["Lu", "2a", 0, 0, 0], ["Au", "4e", 0, 0, 0.3361]]}}, "notes_on_the_results": {"notes": ["Relaxed LuAu₂: space group I4/mmm, 3 atoms in the primitive cell, 19.59 Å³ per atom, 16.08 g/cm³", "Neighbours: Lu has 10 Au (8 at 2.96 and 2 at 2.98 Å) and 4 Lu at 3.64 Å. Au has 5 Au (1 at 2.92 and 4 at 2.99 Å) and 5 Lu (4 at 2.96 and 1 at 2.98 Å).", "Formation energy: −0.916 eV per atom, from hcp Lu (space group P6_3/mmc, ferromagnetic in r²SCAN+D4, unlike the real metal; the moments lower it by about 25 meV per atom) and fcc Au (space group Fm-3m).", "Magnetism: no moments. No lower state came from starting with parallel spins.", "Band gap (r²SCAN+D4): none, so it is a metal. The density of states at the Fermi level, averaged over about 0.1 eV, is 0.31 per eV per atom."]}, "run_times": {"this_calculation": ["r²SCAN+D4 single point, 4 runs (3 atoms): from 4 s to 9 s (both of those: 512 k-points, spin-polarised, light settings) on 4 vCPUs, summing to 25 s.", "r²SCAN+D4 relaxation (3 atoms, 600 k-points, 4 steps): 7 s on 4 vCPUs (Intel Xeon).", "r²SCAN+D4 relaxation (3 atoms, 3,888 k-points, 4 steps): 7 s on 16 vCPUs (AMD EPYC).", "r²SCAN+D4 single point with band energies (3 atoms, 864 k-points, bands at 336 k-points): 12 s on 4 vCPUs (Intel Xeon).", "Together these used 4.8 vCPU-minutes."]}}